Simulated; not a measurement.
{"formula": "(C4H4N2)(C6H2O4Cl2)", "space_group": "P-1", "property": "Bader charges", "method": {"name": "r²SCAN+rVV10, with Bader's analysis of the density", "program": "our DFT code", "known_error": "In our tests on over 100 crystals, our DFT code's and VASP's mean charges of an element differed by 0.01 e in the median, and by about 0.3 e at most, in perchlorates, where our DFT code's match a calculation with all the electrons."}, "notes": ["Sites are numbered by element in the order of the structure's list, and are given only where an element's atoms differ by 0.05 e or more.", "A Bader charge is not an oxidation state: in a salt it's usually smaller, and in an alloy it also counts how the atoms share the space.", "Our own script averages the atoms' charges, and gives any maximum of the density on a bond between two like atoms of a non-metal or metalloid to those atoms."], "caution": "The crystal's structure or ground state is in some doubt; see the notes after the results.", "structure": {"cell": {"a": 4.673, "b": 5.829, "c": 10.427, "alpha": 82.28, "beta": 80.93, "gamma": 75.96}, "sites": [["C", "2i", 0.0114, 0.0587, 0.361], ["C", "2i", 0.1374, 0.1226, 0.5753], ["C", "2i", 0.1567, 0.1804, 0.4436], ["C", "2i", 0.3408, 0.6715, 0.0724], ["C", "2i", 0.4371, 0.7205, 0.9408], ["H", "2i", 0.2106, 0.8107, 0.1309], ["H", "2i", 0.3053, 0.3662, 0.2847], ["H", "2i", 0.3849, 0.8988, 0.8918], ["O", "2i", 0.0292, 0.1213, 0.2435], ["O", "2i", 0.3014, 0.337, 0.3845], ["N", "2i", 0.4046, 0.4507, 0.1311], ["Cl", "2i", 0.2996, 0.2622, 0.6701]], "relaxed_in": "r²SCAN+rVV10", "starting_structure": "a measured one from the Crystallography Open Database"}, "values": {"mean_charges_e": {"C": 0.6, "H": 0.3, "O": -1.19, "N": -1.29, "Cl": -0.21}, "charges_of_unlike_sites_e": {"C1": 1.04, "C2": 0.1, "C3": 0.73, "C4": 0.54, "C5": 0.57, "H1": 0.13, "H2": 0.65, "H3": 0.11}, "mean_basin_volumes_Å3": {"C": 8.8, "H": 4.4, "O": 16.2, "N": 14.5, "Cl": 27.8}}, "ground_state": {"method": "r²SCAN+rVV10", "program": "our DFT code", "energy_above_hull_meV_per_atom": 336, "magnetic_order": "none"}, "notes_on_the_results": {"notes": ["The basins leave out 3% of the cell, where the density is under 0.001 electrons per bohr³.", "The remaining notes are on the crystal's structure and ground state.", "Its volume ends 5% smaller than in the measured structure from which it began. The calculation leaves out thermal and zero-point expansion.", "In our tests on crystals of molecules, so narrow a gap in r²SCAN+rVV10 was typically 25 to 40% narrower than HSE06's, which may itself be too narrow."]}, "run_times": {"this_property": ["Our DFT code, r²SCAN+rVV10 single point with Bader charges (24 atoms, 144 k-points): 20 s on 16 vCPUs (Intel Xeon)."]}}